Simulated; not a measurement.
{"formula": "LuIr2", "space_group": "Fd-3m", "property": "phonon-limited electrical resistivity", "method": {"name": "Harmonic phonons and their coupling to the electrons by linear response in PBEsol, with spin–orbit coupling, and then the Boltzmann equation, whose result our own script scales to the converged plasma energy", "program": "dft", "known_error": "In our tests on 16 heavy metals it gave 0.6 to 1.3 times the measured resistivities, and typically 0.85 times."}, "notes": ["The mesh of phonons stands for a supercell 13 Å wide. The electrons' smearing of 0.4 eV, with which the phonons were calculated, can hide a weak charge-density wave. For the sums over the Fermi surface, the phonons and their coupling were interpolated onto a much denser mesh.", "In our tests on 19 superconductors, which were without spin–orbit coupling, λ in PBEsol missed the value inferred from experiment by a factor of 1.4 on average.", "It's in PBEsol since we don't run r²SCAN's linear response with spin–orbit coupling.", "The remaining notes are on the crystal's structure and ground state.", "A real form can lie above another if it is made at high pressure or temperature. DFT can also misrank two forms, as r²SCAN puts rutile above anatase, and hcp Co above bcc."], "caution": "Some of these results are doubtful; see the notes after them.", "values": {"resistivity_300K_microohm_cm": 130, "resistivity_rise_300K_percent_per_K": 0.35, "resistivity_77K_microohm_cm": 25, "resistivity_of_8nm_wire_along_best_of_three_axes_300K_microohm_cm": 170, "current_weighted_mean_free_path_300K_nm": 2.6, "drude_lifetime_300K_fs": 7.3, "electronic_thermal_conductivity_by_wiedemann_franz_300K_W_per_m_K": 5.6, "plasma_energy_eV": 2.3, "root_mean_square_fermi_speed_1e6_m_per_s": 0.2, "states_of_both_spins_at_fermi_level_per_eV_per_atom": 0.84, "electron_phonon_coupling_lambda": 0.55, "transport_electron_phonon_coupling": 0.62, "phonon_energy_below_which_half_of_the_transport_coupling_lies_meV": 12, "phonon_energy_below_which_half_of_the_resistivity_at_77K_lies_meV": 11}, "structure": {"origin_choice": 2, "cell": {"a": 7.463}, "sites": [["Lu", "8a", 0.125, 0.125, 0.125], ["Ir", "16d", 0.5, 0.5, 0.5]], "relaxed_in": "r²SCAN", "starting_structure": "a measured one from the Crystallography Open Database"}, "ground_state": {"method": "r²SCAN", "program": "dft", "energy_above_hull_meV_per_atom": 21, "magnetic_order": "none"}, "notes_on_the_results": {"notes": ["A separate calculation in r²SCAN, without spin–orbit coupling, gave 75 μΩ cm at 300 K, so either value may be well off.", "The values aren't for the structure given, but for the one to which it relaxes again in PBEsol without spin–orbit coupling, where its volume is 1.5% smaller.", "The density of states is averaged over much less than 0.1 eV, and a mean over that range differs from it.", "In μΩ cm, the resistivity is 1207 times the transport coupling, λ_tr, over the square of the plasma energy in eV, times 0.98 for how fully 300 K excites the phonons, and times 0.91 for the rest: the current favours the states that scatter least, and the bands change within kT of the Fermi level. The rise with temperature and the value at 77 K are by Ziman's formula, which at 77 K lay 10 to 80% above the full Boltzmann equation in our tests.", "The mean free path is so short that a real crystal's resistivity would begin to saturate, below the value given. The wire is a square one along an edge of the cubic cell, whose walls scatter every electron diffusely. Wires in other directions may differ: in our two tests on cubic metals, they gave up to 7% more in NiAl, and about twice as much in ReO₃.", "The mean free path isn't scaled to the converged plasma energy, and its convergence with the mesh for the Fermi surface wasn't checked. With an eighth of the points on the mesh for the Fermi surface, the resistivity comes out within 1%, and the wire's differs by under 1%. The density of states on the mesh for the Fermi surface is 9% below the converged one, so λ is probably about as much too low. The figure that is given for the states at the Fermi level is the converged one, and not the mesh's. There were 2 runs, in which the phonons' mesh, the k-points and the Fermi surface's mesh stood for supercells of the following widths. At 13, 39 and 103 Å, the Fermi surface wasn't well resolved, and λ was 0.55. The run at 13, 39 and 154 Å gave this result. The phonons' own mesh wasn't refined. At q = (0.5, 0.5, 0.5) in the reciprocal axes of the cell that is given, where a distortion would double the primitive cell, the phonons are merely interpolated, so an instability there could be missed.", "The remaining notes are on the crystal's structure and ground state.", "The crystal lies 21 meV per atom above another structure of this formula, one from OQMD in space group P6_3/mmc.", "Spin–orbit coupling takes the ground state's density of states at the Fermi level from 0.55 to 0.68 per eV per atom."]}, "run_times": {"this_property": ["PBEsol single point, 2 runs (6 atoms): 5 s (5×5×5 k-mesh) and 9 s (1,024 k-points) on 4 vCPUs (Intel Xeon).", "PBEsol relaxation (6 atoms, 7×7×7 k-mesh, 5 steps): 11 s on 4 vCPUs (Intel Xeon).", "PBEsol+SOC DFPT electron–phonon coupling with its ground state, Boltzmann resistivity and Eliashberg equations, 2 runs (6 atoms, 432 k-points, 16-point q-mesh): 67 min (8,192-point fine k- and q-mesh) and 71 min (27,648-point fine k- and q-mesh) on 60 vCPUs (Intel Xeon).", "Together these used 138 vCPU-hours."]}}